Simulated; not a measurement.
{"formula": "Tl2AgI3", "space_group": "R-3", "property": "spin–orbit splittings at the band edges", "method": {"name": "r²SCAN with spin–orbit coupling", "program": "dft", "known_error": "In our tests on 11 semiconductors with no atom heavier than tellurium, r²SCAN's split-off energies were typically 5% under the measured ones (in Carrier and Wei, arXiv:cond-mat/0403409), while its gaps are usually too narrow, and its spin splittings have had only one test against measurement (Sakano et al., arXiv:1205.3005)."}, "notes": ["The bands, and so the gap, were made self-consistent with spin–orbit coupling, with no atom moved.", "The crystal has an inversion, which with time reversal keeps every level twofold, so no band's spins are split.", "Coordinates of k are in the reciprocal axes of the conventional cell.", "The remaining notes are on the crystal's structure and ground state.", "r²SCAN+rVV10 puts Cu's and Ag's filled d levels too high, so such a compound's gap is typically 1 to 2 eV too narrow, and can close.", "With spin–orbit coupling a gap in r²SCAN+rVV10 is usually too narrow, so it needn't be nearer the real one than the gap without."], "caution": "The crystal's structure or ground state is in some doubt; see the notes after the results.", "values": {"r²SCAN_gap_without_the_coupling_eV": 2.65, "r²SCAN_gap_with_the_coupling_eV": 2.4, "valence_top_at": "near k = (0.65, −0.31, 0.21)", "conduction_bottom_at": "zone-boundary point k = (0, 0, 1.5)", "valence_spin_splitting_meV": 0, "valence_spin_splitting_coefficient_α_eV_Å": 0, "conduction_spin_splitting_meV": 0, "conduction_spin_splitting_coefficient_α_eV_Å": 0}, "structure": {"cell": {"a": 10.412, "c": 19.757}, "sites": [["Tl", "18f", 0.032, 0.4059, 0.076], ["Ag", "3a", 0, 0, 0], ["Ag", "6c", 0, 0, 0.1567], ["I", "3b", 0, 0, 0.5], ["I", "6c", 0, 0, 0.2973], ["I", "18f", 0.0032, 0.2478, 0.9104]], "relaxed_in": "r²SCAN+rVV10", "starting_structure": "a measured one from the Crystallography Open Database"}, "ground_state": {"method": "r²SCAN+rVV10", "program": "dft", "energy_above_hull_meV_per_atom": 0, "magnetic_order": "none"}, "notes_on_the_results": {"notes": ["Without the coupling, neither edge is a threefold level that lies clear of the other bands, so no split-off energy is given.", "The remaining notes are on the crystal's structure and ground state.", "The ground state's band edges weren't searched for again with spin–orbit coupling, so its gap with that may be too wide."]}, "run_times": {"this_property": ["r²SCAN single point (18 atoms, 3×3×3 k-mesh): 15 s on 4 vCPUs (AMD EPYC).", "r²SCAN single point (18 atoms, 81 k-points): 10 s on 16 vCPUs (AMD EPYC).", "r²SCAN single point with band energies, 3 runs (18 atoms, 3×3×3 k-mesh): from 12 s (bands at 30 k-points) to 20 s (bands at 45 k-points) on 16 vCPUs (AMD EPYC), summing to 49 s.", "r²SCAN+SOC single point with band energies (18 atoms, 3×3×3 k-mesh, with a search for the band edges over many further k-points): 25 s on 16 vCPUs (AMD EPYC).", "Together these used 23 vCPU-minutes."]}}